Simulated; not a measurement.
{"material": "amorphous SiO₂/largely crystalline HfO₂ with an oxide layer of 50% Tc and 50% Yb", "family": "dipole layers between amorphous silica and largely crystalline hafnia", "design": {"dopant": "Tc", "codopant": "Yb", "share": 50}, "added_cations_1e14_per_cm2": {"Tc": 3.63, "Yb": 3.63}, "method": "Learned potentials made this structure. NEP89 quenched the two films, and PET-MAD relaxed them, and then, with every mass set to 25 u, melted the middle of the stack at 5000 K, held it at 3200 K for 4.5 ps, cooled it to 1400 K in 9 ps and then to 100 K, and relaxed it. r²SCAN in VASP at 420 eV (PAW, Γ point, dipole correction) then relaxed it for up to 12 steps, towards 0.12 eV/Å. Atoms tagged 0 stayed where the potentials put them, and those tagged 2 moved as one body. A threshold shift is the vacuum step of a blank, which is the same stack with a layer of HfO₂, less this stack's. The learned potential is poor for open 4f shells, so it melted Lu in place of Yb, and only the DFT relaxation tells the two apart. There Yb is trivalent, with its 4f electrons held in the core, so their levels are left out of the gap. In trials with Tc alone, no chain of bonds joined the silica to the hafnia in 8 of 11 cells. The shift of such a cell is that of two separate faces with the oxide between them, and not of a bonded gate stack. Our DFT code has no PAW file of Eu, Gd or Yb with 4f in the core, so VASP calculated these cells. The undoped ones are our DFT code's.", "check_against_measurements": "This method missed its check: for six elements, differences between mean shifts were 0.32 V off, where 0.25 was allowed and predicting no change gives 0.44. That supports a large change's direction, and not its size. The other quantities are unchecked. No measured shift was compared for Tc. No measured shift was compared for Yb.", "limits": "There is no silicon channel, gate metal or fixed charge, and the layer was put at the interface by hand. The potentials have no explicit long-range electrostatics. PET-MAD's energies favour large dipoles more than r²SCAN's do, so it probably exaggerates differences between layers. The slab's free faces can set its gap. The melt's height is fixed by an assumed volume for each oxide, which the added thickness mostly repeats.", "note": "This is one small glass. Its step scatters from glass to glass by 0.6 to 1.2 V, depending on the layer, so only the mean of many is a prediction. A state's shares are of its weight inside VASP's PAW spheres, and another division would give other shares.", "zero_of_the_shifts": "The blank only adds HfO₂ to HfO₂, which should shift nothing, yet its vacuum step lies 0.26 ± 0.05 V from that of the stack with no layer, for an unknown cause. So the zero of these shifts is unsure by about that much, and those from the blank were mostly more negative than the measured ones.", "r2SCAN": {"vacuum_step_hafnia_less_silica_eV": -0.148, "slab_gap_eV": 1.26, "highest_filled_state_shares": {"O": 0.9, "Si": 0.0, "Hf": 0.08, "Yb": 0.01, "Tc": 0.01}, "lowest_empty_state_shares": {"O": 0.37, "Si": 0.0, "Hf": 0.0, "Yb": 0.04, "Tc": 0.58}, "threshold_shift_V": -1.855, "largest_force_left_eV_per_angstrom": 0.548, "dopants": {"Tc": {"effective_coordination_number": 3.87, "oxygen_bond_angstrom": 1.716, "share_of_its_oxygens_on_Si": 0.06, "share_of_its_oxygens_on_Hf": 0.25}, "Yb": {"effective_coordination_number": 5.58, "oxygen_bond_angstrom": 2.207, "share_of_its_oxygens_on_Si": 0.32, "share_of_its_oxygens_on_Hf": 0.32}}, "Si_O_Si_bridges": 45, "oxygens_on_one_Si": 6, "O_O_bonds": 0}, "structure_from_the_learned_potentials": {"cell_angstrom": [10.5, 10.5, 31.0], "elements": "O O Si O Si Si Si O O O O Si O O O O O O O Si O Si O Si O Si Si O O Si O Si O O O O O Si O O Si O Si Si O O Si O O O O Si Si O O O Si O Si O O O O O O O O Si O Si Si O Hf O O Hf O Hf O O Hf O Hf O O O O O Hf Hf O O Hf O O O O Hf O O Hf O O O O O O O Hf Hf O O O O Hf O Hf O Hf Hf O O Hf Hf Hf O O Hf O O Hf O Hf O O O O Hf O Hf O O O O Yb Tc O O O O O O Tc Yb O Tc O O O O Yb Yb O O O O O Tc O O O O", "tags": "0111000110110110100101010110110110111100010001011111101100011000100111012211111112222121122112112121121111221221212222211222112122222111221121211111111111111111111111111111", "positions_angstrom": [[1.367, 3.552, 9.065], [1.312, 4.923, 11.376], [6.842, 4.958, 9.598], [4.856, 4.423, 12.25], [2.68, 0.043, 7.27], [1.785, 3.06, 7.569], [7.221, 2.867, 5.954], [4.327, 9.617, 13.078], [8.864, 9.098, 10.986], [1.906, 1.447, 7.502], [6.292, 9.027, 11.327], [4.906, 8.54, 11.943], [5.672, 4.278, 8.657], [2.192, 9.366, 15.673], [5.096, 7.125, 12.69], [3.459, 10.0, 8.616], [3.087, 3.396, 13.727], [0.466, 3.497, 6.644], [2.461, 7.602, 8.596], [2.254, 3.582, 15.07], [6.526, 1.433, 5.553], [1.08, 6.341, 12.194], [8.234, 2.994, 7.306], [7.484, 9.821, 10.592], [9.153, 5.465, 6.576], [5.723, 5.764, 12.102], [7.714, 1.214, 12.679], [6.089, 9.77, 6.787], [7.483, 0.838, 11.115], [5.109, 0.517, 13.749], [8.081, 5.749, 8.895], [10.44, 8.88, 10.827], [0.672, 2.22, 11.422], [5.876, 3.805, 6.167], [1.317, 0.814, 13.785], [0.228, 7.341, 11.2], [6.007, 6.02, 10.522], [1.56, 3.442, 10.706], [10.291, 7.312, 7.889], [7.688, 7.738, 7.364], [4.943, 3.433, 7.478], [9.306, 1.02, 12.929], [8.811, 6.591, 7.697], [9.366, 3.856, 6.424], [3.839, 0.305, 6.122], [3.798, 8.481, 10.761], [5.399, 0.698, 6.519], [3.083, 2.995, 11.059], [9.348, 4.082, 12.854], [7.123, 5.414, 12.842], [2.284, 7.257, 12.723], [10.069, 4.696, 14.18], [7.846, 4.066, 12.296], [5.242, 8.067, 8.577], [7.6, 3.974, 10.679], [0.704, 3.603, 14.621], [3.756, 8.474, 9.148], [8.5, 3.417, 5.034], [6.584, 8.789, 7.954], [4.687, 1.68, 12.675], [0.25, 6.032, 13.566], [1.533, 9.385, 6.974], [3.312, 3.668, 7.267], [7.314, 9.8, 9.003], [6.727, 0.286, 13.584], [0.505, 9.265, 9.366], [5.182, 1.82, 7.709], [0.362, 1.014, 12.485], [7.235, 2.72, 12.949], [3.957, 3.102, 12.422], [1.046, 8.33, 8.152], [0.698, 9.968, 11.835], [8.487, 9.646, 24.431], [4.989, 0.581, 25.958], [4.946, 6.894, 22.07], [5.196, 0.156, 20.573], [3.266, 6.72, 20.215], [4.959, 5.528, 20.543], [9.886, 1.241, 20.688], [5.078, 9.388, 22.346], [10.412, 2.83, 21.753], [10.234, 5.514, 24.15], [1.482, 4.394, 24.435], [3.237, 0.258, 24.147], [3.235, 5.505, 24.14], [1.54, 6.89, 21.991], [10.237, 0.263, 24.139], [8.468, 6.818, 22.091], [1.522, 5.486, 20.369], [6.736, 6.981, 25.532], [1.484, 0.58, 25.96], [3.286, 4.162, 20.268], [10.047, 5.058, 17.47], [1.482, 3.022, 25.909], [8.526, 5.437, 18.495], [10.268, 4.061, 20.28], [4.981, 3.023, 25.913], [8.447, 5.398, 20.515], [3.234, 2.979, 23.953], [10.392, 8.848, 14.43], [6.582, 2.908, 21.833], [8.484, 5.833, 25.966], [3.387, 9.66, 20.431], [1.263, 5.278, 18.368], [6.627, 4.104, 20.291], [1.744, 1.742, 21.386], [10.235, 8.236, 23.952], [6.735, 8.235, 23.948], [6.714, 7.948, 21.831], [10.236, 6.984, 25.537], [4.986, 5.832, 25.954], [4.971, 4.246, 22.306], [10.237, 2.987, 23.952], [8.483, 3.861, 22.208], [3.237, 6.978, 25.528], [3.236, 8.231, 23.944], [10.237, 1.73, 25.533], [6.737, 0.262, 24.141], [6.737, 1.728, 25.537], [3.226, 2.964, 21.838], [10.202, 9.676, 17.099], [8.487, 0.58, 25.959], [1.486, 9.645, 24.43], [3.236, 1.728, 25.537], [10.272, 7.914, 21.812], [4.953, 1.286, 19.023], [8.485, 8.275, 25.905], [3.234, 8.108, 21.785], [4.985, 8.273, 25.902], [8.488, 3.022, 25.907], [4.985, 4.39, 24.434], [6.737, 5.51, 24.143], [8.486, 4.397, 24.437], [2.361, 2.381, 16.129], [7.062, 2.577, 16.766], [6.71, 9.271, 20.22], [1.488, 8.274, 25.903], [4.987, 9.644, 24.431], [1.43, 9.4, 22.231], [8.496, 10.324, 20.462], [1.488, 5.832, 25.961], [1.851, 8.382, 18.55], [6.731, 2.983, 23.956], [10.142, 9.166, 20.184], [0.999, 0.761, 16.022], [8.501, 1.819, 17.145], [9.169, 1.097, 15.718], [9.278, 4.93, 15.541], [4.829, 5.691, 18.294], [1.495, 4.178, 22.285], [4.632, 0.677, 15.232], [4.627, 3.542, 16.816], [2.905, 8.78, 17.294], [2.075, 9.146, 13.533], [8.228, 0.616, 18.349], [4.361, 5.233, 16.702], [3.43, 7.235, 16.711], [8.086, 8.29, 15.964], [10.49, 7.008, 16.637], [2.16, 0.347, 17.802], [4.058, 1.34, 17.201], [1.379, 10.471, 20.248], [10.212, 6.523, 20.327], [7.136, 1.202, 21.054], [4.409, 9.471, 17.706], [4.791, 1.707, 21.843], [5.507, 5.769, 15.616], [9.751, 8.426, 15.995], [6.715, 6.581, 20.303], [8.484, 9.403, 22.272], [2.71, 4.98, 15.799], [9.797, 2.9, 17.626]]}, "structure_after_r2SCAN": {"cell_angstrom": [10.5, 10.5, 31.0], "elements": "O O Si O Si Si Si O O O O Si O O O O O O O Si O Si O Si O Si Si O O Si O Si O O O O O Si O O Si O Si Si O O Si O O O O Si Si O O O Si O Si O O O O O O O O Si O Si Si O Hf O O Hf O Hf O O Hf O Hf O O O O O Hf Hf O O Hf O O O O Hf O O Hf O O O O O O O Hf Hf O O O O Hf O Hf O Hf Hf O O Hf Hf Hf O O Hf O O Hf O Hf O O O O Hf O Hf O O O O Yb Tc O O O O O O Tc Yb O Tc O O O O Yb Yb O O O O O Tc O O O O", "tags": "0111000110110110100101010110110110111100010001011111101100011000100111012211111112222121122112112121121111221221212222211222112122222111221121211111111111111111111111111111", "positions_angstrom": [[1.367, 3.552, 9.065], [1.225, 4.978, 11.327], [6.838, 4.971, 9.601], [4.833, 4.388, 11.975], [2.68, 0.043, 7.27], [1.785, 3.06, 7.569], [7.221, 2.867, 5.954], [4.291, 9.609, 13.066], [8.829, 9.137, 10.992], [1.906, 1.447, 7.502], [6.261, 9.01, 11.332], [4.865, 8.532, 11.939], [5.672, 4.278, 8.657], [1.962, 9.589, 15.584], [5.003, 7.095, 12.644], [3.459, 10.0, 8.616], [3.447, 3.446, 13.851], [0.466, 3.497, 6.644], [2.461, 7.602, 8.596], [2.271, 3.738, 14.888], [6.526, 1.433, 5.553], [0.995, 6.393, 12.155], [8.234, 2.994, 7.306], [7.437, 9.828, 10.598], [9.153, 5.465, 6.576], [5.662, 5.761, 12.039], [7.64, 1.215, 12.669], [6.089, 9.77, 6.787], [7.398, 0.85, 11.103], [5.049, 0.534, 13.664], [8.081, 5.749, 8.895], [10.398, 8.924, 10.811], [0.478, 2.273, 11.326], [5.876, 3.805, 6.167], [1.251, 0.906, 13.695], [0.184, 7.381, 11.132], [6.038, 6.084, 10.487], [1.451, 3.476, 10.715], [10.291, 7.312, 7.889], [7.688, 7.738, 7.364], [4.943, 3.433, 7.478], [9.23, 1.003, 12.895], [8.811, 6.591, 7.697], [9.366, 3.856, 6.424], [3.839, 0.305, 6.122], [3.766, 8.5, 10.753], [5.399, 0.698, 6.519], [2.914, 2.948, 11.171], [9.232, 4.07, 12.929], [7.004, 5.398, 12.871], [2.196, 7.299, 12.71], [10.155, 4.698, 14.11], [7.759, 4.067, 12.334], [5.242, 8.067, 8.577], [7.571, 3.995, 10.703], [0.927, 3.709, 14.021], [3.756, 8.474, 9.148], [8.5, 3.417, 5.034], [6.584, 8.789, 7.954], [4.675, 1.635, 12.515], [0.063, 6.123, 13.464], [1.533, 9.385, 6.974], [3.312, 3.668, 7.267], [7.314, 9.8, 9.003], [6.668, 0.273, 13.575], [0.505, 9.265, 9.366], [5.182, 1.82, 7.709], [0.275, 1.071, 12.412], [7.14, 2.711, 12.955], [3.971, 3.088, 12.384], [1.046, 8.33, 8.152], [0.668, 10.045, 11.758], [8.677, 10.346, 24.086], [5.179, 1.282, 25.614], [5.154, 7.574, 21.773], [5.382, 0.811, 20.263], [3.509, 7.421, 19.932], [5.164, 6.194, 20.26], [10.034, 1.905, 20.431], [5.26, 10.075, 22.018], [10.592, 3.557, 21.346], [10.424, 6.214, 23.805], [1.672, 5.095, 24.09], [3.427, 0.958, 23.802], [3.425, 6.206, 23.796], [1.764, 7.617, 21.693], [10.427, 0.964, 23.794], [8.64, 7.522, 21.748], [1.82, 6.214, 20.136], [6.926, 7.682, 25.187], [1.674, 1.28, 25.615], [3.499, 4.86, 20.014], [10.4, 5.311, 17.564], [1.672, 3.723, 25.565], [8.806, 6.074, 18.205], [10.512, 4.657, 19.725], [5.171, 3.724, 25.569], [8.575, 6.108, 20.181], [3.424, 3.68, 23.608], [10.349, 8.801, 14.057], [6.77, 3.579, 21.506], [8.674, 6.534, 25.621], [3.542, 10.352, 20.15], [1.709, 5.87, 18.121], [6.807, 4.778, 19.977], [1.913, 2.49, 20.982], [10.425, 8.937, 23.608], [6.925, 8.935, 23.604], [6.894, 8.628, 21.52], [10.426, 7.684, 25.193], [5.176, 6.533, 25.61], [5.173, 4.917, 21.988], [10.427, 3.688, 23.607], [8.713, 4.56, 21.811], [3.426, 7.679, 25.183], [3.426, 8.932, 23.6], [10.427, 2.431, 25.188], [6.927, 0.963, 23.797], [6.927, 2.429, 25.192], [3.409, 3.635, 21.533], [9.769, 9.832, 16.569], [8.677, 1.281, 25.614], [1.676, 10.346, 24.086], [3.426, 2.429, 25.193], [10.459, 8.58, 21.506], [5.081, 1.738, 18.61], [8.675, 8.976, 25.56], [3.446, 8.815, 21.488], [5.175, 8.974, 25.558], [8.678, 3.722, 25.562], [5.175, 5.091, 24.09], [6.927, 6.21, 23.798], [8.676, 5.098, 24.092], [2.149, 2.583, 15.993], [7.158, 3.346, 16.687], [6.886, 9.932, 19.927], [1.678, 8.974, 25.559], [5.177, 10.345, 24.086], [1.6, 10.1, 21.926], [8.654, 10.985, 20.168], [1.678, 6.533, 25.616], [1.76, 8.648, 18.47], [6.921, 3.684, 23.611], [10.281, 9.811, 19.882], [0.801, 0.954, 15.893], [8.521, 2.438, 16.988], [9.163, 1.725, 15.552], [9.685, 4.773, 15.619], [4.85, 6.126, 18.048], [1.648, 4.896, 21.922], [4.509, 0.814, 15.105], [4.288, 3.837, 16.865], [2.746, 9.012, 17.169], [2.005, 9.224, 13.467], [8.173, 1.144, 18.054], [4.087, 5.521, 16.631], [3.218, 7.475, 16.542], [8.071, 7.925, 15.432], [10.586, 7.184, 16.346], [1.997, 0.603, 17.673], [3.9, 1.576, 17.0], [1.511, 11.14, 19.994], [10.441, 7.092, 20.102], [7.292, 1.888, 20.691], [4.235, 9.742, 17.535], [4.972, 2.412, 21.448], [5.179, 5.883, 15.438], [9.658, 8.407, 15.6], [6.893, 7.263, 19.964], [8.655, 10.098, 21.957], [2.471, 5.188, 15.594], [9.89, 3.213, 17.711]]}, "run_times": ["melt and quench of 2 cells with the learned potential PET-MAD, 64 runs (172 atoms): 3,918 to 6,129 s each on 4 vCPUs (AMD EPYC).", "r²SCAN relaxation in VASP, 125 runs (172 atoms): 1,512 to 23,569 s each on 16 vCPUs (AMD EPYC, Intel Xeon).", "HSE06 single point in VASP, 4 runs (172 atoms): 1,584 to 2,868 s each on 16 vCPUs (AMD EPYC).", "r²SCAN relaxation in VASP, with no result as it passed its time limit, 2 runs: 24,004 s each on 16 vCPUs (AMD EPYC)."]}